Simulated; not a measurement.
{"material": "amorphous SiO₂/largely crystalline HfO₂ with an oxide layer of 50% Bi and 50% Sc, at 3.6×10¹⁴ cations/cm²", "family": "thinner and thicker dipole layers between amorphous silica and largely crystalline hafnia", "design": {"dopant": "Sc", "codopant": "Bi", "share": 50, "cations": 4}, "added_cations_1e14_per_cm2": {"Bi": 1.81, "Sc": 1.81}, "method": "Learned potentials made this structure. NEP89 quenched the two films, and PET-MAD relaxed them, and then, with every mass set to 25 u, melted the middle of the stack at 5000 K, held it at 3200 K for 4.5 ps, cooled it to 1400 K in 9 ps and then to 100 K, and relaxed it. r²SCAN at 500 eV (PAW, Γ point, dipole correction) then relaxed it for up to 12 steps, towards 0.12 eV/Å. Atoms tagged 0 stayed where the potentials put them, and those tagged 2 moved as one body. The undoped stacks' and crystalline oxides' values were calculated beforehand in the DFT code, with the same PAW files. A threshold shift is the vacuum step of a blank, which is the same stack with a layer of HfO₂, less this stack's. The blank's layer has as many cations as this one. What HSE06 adds to the blank is taken from a blank with eight. No cell was tested for whether bonds still join the silica to the hafnia.", "check_against_measurements": "At this dose the method failed its check. With La, Al and Y, mean shifts from the blank were 0.165 V off, where predicting no shift gives 0.166, though the three came out in the measured order. From the stack with no layer, which wasn't the check's zero, they were 0.05 V off. The measured values were interpolated or scaled from other doses, and the other elements and quantities are unchecked at this one. No measured shift was compared for Bi. Measured with Sc alone, in other stacks: −0.05 V for a whole film of its oxide, with fixed charge taken out (Adachi et al., ECS Transactions 11(4), 157, 2007).", "limits": "There is no silicon channel, gate metal or fixed charge, and the layer was put at the interface by hand. The potentials have no explicit long-range electrostatics. PET-MAD's energies favour large dipoles more than r²SCAN's do, so it probably exaggerates differences between layers. The slab's free faces can set its gap. The melt's height is fixed by an assumed volume for each oxide, which the added thickness mostly repeats.", "note": "This is one small glass. Its step scatters from glass to glass by 0.6 to 1.2 V, depending on the layer, so only the mean of many is a prediction. A state's shares are as the DFT code divides it among the atoms, and another division would give other shares.", "zero_of_the_shifts": "The blank only adds HfO₂ to HfO₂, which should shift nothing, yet its vacuum step lies 0.21 ± 0.05 V from that of the stack with no layer, for an unknown cause. So the zero of these shifts is unsure by about that much, and those from the blank were mostly more negative than the measured ones.", "threshold_shift_of_all_cells_V": {"mean": -0.332, "standard_error": 0.062, "cells": 126, "mean_from_the_stack_with_no_layer": -0.119}, "r2SCAN": {"vacuum_step_hafnia_less_silica_eV": -1.167, "slab_gap_eV": 3.511, "highest_filled_state_shares": {"O": 0.95, "Si": 0.0, "Hf": 0.05, "Sc": 0.0, "Bi": 0.0}, "lowest_empty_state_shares": {"O": 0.42, "Si": 0.04, "Hf": 0.01, "Sc": 0.04, "Bi": 0.5}, "threshold_shift_V": -0.056, "largest_force_left_eV_per_angstrom": 0.049, "dopants": {"Bi": {"effective_coordination_number": 3.41, "oxygen_bond_angstrom": 2.158, "share_of_its_oxygens_on_Si": 0.43, "share_of_its_oxygens_on_Hf": 0.57}, "Sc": {"effective_coordination_number": 4.6, "oxygen_bond_angstrom": 2.054, "share_of_its_oxygens_on_Si": 0.11, "share_of_its_oxygens_on_Hf": 0.78}}, "Si_O_Si_bridges": 44, "oxygens_on_one_Si": 8, "O_O_bonds": 0}, "structure_from_the_learned_potentials": {"cell_angstrom": [10.5, 10.5, 28.0], "elements": "O O Si O Si O Si O O O O Si O Si O O Si O O O O O O Si O O O O Si O O O Si Si Si O O Si O O Si O Si O O Si Si O O Si O Si Si O Si Si O O O O O O O O O O O Si O O Si Si Hf O O Hf O Hf Hf O O O O O O Hf O Hf O O O O O Hf Hf O Hf Hf O O Hf Hf O O Hf Hf Hf O O Hf O Hf O O O O O O Hf Hf O O O Hf O Hf O O O O O O O O O O O O Hf O O O Hf Hf Sc O Bi O Bi O O O O Sc", "tags": "1110001100010010101011111100111101111010010011000101000010111001101101012222221122122222112122221221112112112121112222121212112111211111211211211111111111", "positions_angstrom": [[7.33, 2.858, 10.593], [3.135, 5.484, 10.136], [9.308, 5.254, 11.301], [10.055, 2.446, 9.109], [4.059, 4.326, 6.159], [10.076, 6.903, 7.951], [2.366, 6.776, 10.784], [6.571, 3.435, 13.132], [9.13, 8.247, 6.072], [6.52, 6.773, 7.914], [8.006, 0.011, 6.004], [4.509, 9.118, 10.886], [5.602, 4.932, 6.093], [1.937, 6.441, 5.851], [1.148, 7.316, 9.886], [5.473, 0.71, 6.742], [1.96, 6.866, 13.791], [7.048, 4.171, 8.146], [6.833, 7.02, 12.362], [9.766, 10.467, 7.857], [8.928, 0.356, 10.286], [5.571, 8.226, 10.044], [4.44, 0.075, 10.13], [3.43, 1.257, 9.623], [3.94, 2.821, 9.886], [9.377, 6.72, 11.958], [3.003, 5.303, 5.313], [2.064, 6.485, 7.477], [9.081, 0.14, 11.858], [8.922, 4.053, 12.356], [1.715, 3.576, 9.027], [1.875, 6.34, 12.249], [3.913, 1.186, 6.586], [8.122, 7.732, 11.646], [6.994, 4.243, 9.77], [1.573, 5.654, 14.75], [0.108, 4.851, 10.466], [9.46, 9.825, 6.367], [5.662, 4.868, 10.442], [7.665, 1.368, 8.199], [1.809, 9.397, 6.109], [8.033, 7.889, 10.015], [6.841, 5.403, 7.091], [6.835, 9.361, 8.118], [8.45, 9.208, 12.27], [0.505, 3.355, 10.022], [6.793, 7.977, 8.973], [0.389, 10.054, 5.583], [3.007, 0.001, 5.876], [4.19, 8.931, 14.002], [3.948, 2.685, 5.867], [3.204, 4.147, 9.181], [1.074, 7.456, 8.312], [0.328, 6.162, 5.546], [9.141, 1.09, 8.873], [9.542, 6.713, 6.424], [4.682, 9.388, 12.491], [3.537, 4.511, 7.64], [3.059, 9.816, 14.852], [3.536, 7.411, 13.892], [8.158, 5.276, 10.176], [3.166, 1.264, 8.031], [1.465, 8.93, 7.672], [0.692, 2.659, 11.467], [3.244, 8.119, 10.87], [2.218, 7.992, 5.347], [0.159, 0.228, 12.239], [7.772, 2.891, 12.161], [8.254, 5.712, 6.311], [2.034, 0.827, 10.345], [6.946, 0.243, 7.248], [1.376, 1.222, 11.775], [9.981, 8.805, 22.249], [2.977, 2.308, 20.681], [8.226, 4.712, 22.676], [8.23, 0.898, 21.161], [9.975, 2.31, 20.678], [4.728, 0.898, 21.164], [1.183, 4.927, 16.553], [8.154, 1.077, 19.036], [2.978, 7.556, 20.664], [1.229, 9.95, 22.681], [6.384, 9.26, 17.477], [8.232, 9.954, 22.682], [9.979, 5.029, 20.861], [6.48, 8.807, 22.253], [6.478, 10.283, 20.872], [1.231, 6.144, 21.144], [9.797, 3.824, 16.656], [1.174, 6.439, 19.101], [4.726, 9.954, 22.687], [3.142, 1.123, 16.896], [9.984, 7.556, 20.661], [2.98, 3.561, 22.262], [6.478, 3.565, 22.257], [8.227, 2.268, 22.633], [2.987, 2.201, 18.552], [9.977, 3.562, 22.26], [9.98, 10.283, 20.866], [1.41, 3.565, 18.158], [4.824, 10.263, 16.528], [8.263, 5.02, 17.399], [4.73, 2.266, 22.637], [4.73, 1.355, 14.882], [6.609, 7.619, 18.544], [1.229, 0.897, 21.16], [10.108, 2.484, 18.538], [1.179, 8.508, 17.57], [1.229, 7.508, 22.62], [10.085, 7.582, 18.478], [1.229, 4.706, 22.678], [0.751, 9.221, 15.707], [2.929, 5.909, 17.115], [3.831, 8.931, 17.643], [6.479, 5.03, 20.856], [8.232, 7.514, 22.615], [6.474, 2.309, 20.677], [2.981, 5.026, 20.864], [2.931, 7.435, 18.462], [8.23, 6.147, 21.142], [0.957, 8.075, 14.143], [4.73, 4.71, 22.678], [8.276, 6.329, 19.006], [2.979, 8.805, 22.252], [1.178, 1.204, 19.078], [8.15, 10.31, 17.415], [1.225, 2.263, 22.634], [4.8, 6.581, 18.958], [8.473, 8.813, 18.734], [6.647, 6.309, 17.022], [6.481, 7.559, 20.663], [0.839, 0.578, 15.059], [4.675, 4.342, 15.167], [9.604, 1.305, 16.966], [1.499, 3.084, 15.414], [8.292, 1.404, 12.604], [4.733, 7.513, 22.615], [6.534, 1.159, 16.838], [6.423, 2.427, 18.484], [2.979, 10.281, 20.868], [10.005, 6.225, 16.977], [4.798, 1.143, 19.045], [4.73, 6.145, 21.143], [2.73, 1.468, 14.862], [5.897, 2.89, 15.082], [9.366, 9.211, 16.197], [5.453, 5.452, 12.457], [4.601, 3.549, 18.213], [10.034, 2.27, 15.104], [2.482, 1.422, 12.888], [5.419, 9.041, 15.019], [8.287, 3.608, 18.806], [6.776, 3.746, 16.751], [4.884, 5.13, 16.975]]}, "structure_after_r2SCAN": {"cell_angstrom": [10.5, 10.5, 28.0], "elements": "O O Si O Si O Si O O O O Si O Si O O Si O O O O O O Si O O O O Si O O O Si Si Si O O Si O O Si O Si O O Si Si O O Si O Si Si O Si Si O O O O O O O O O O O Si O O Si Si Hf O O Hf O Hf Hf O O O O O O Hf O Hf O O O O O Hf Hf O Hf Hf O O Hf Hf O O Hf Hf Hf O O Hf O Hf O O O O O O Hf Hf O O O Hf O Hf O O O O O O O O O O O O Hf O O O Hf Hf Sc O Bi O Bi O O O O Sc", "tags": "1110001100010010101011111100111101111010010011000101000010111001101101012222221122122222112122221221112112112121112222121212112111211111211211211111111111", "positions_angstrom": [[7.49, 2.866, 10.559], [3.229, 5.521, 10.051], [9.426, 5.297, 11.214], [10.055, 2.446, 9.109], [4.059, 4.326, 6.159], [10.076, 6.903, 7.951], [2.479, 6.808, 10.724], [6.796, 3.449, 13.098], [9.13, 8.247, 6.072], [6.52, 6.773, 7.914], [8.006, 0.011, 6.004], [4.58, 9.145, 10.828], [5.602, 4.932, 6.093], [1.937, 6.441, 5.851], [1.207, 7.316, 9.881], [5.473, 0.71, 6.742], [2.299, 6.897, 13.694], [7.048, 4.171, 8.146], [6.962, 6.996, 12.383], [9.766, 10.467, 7.857], [9.009, 0.348, 10.29], [5.552, 8.168, 9.996], [4.542, 0.094, 10.063], [3.507, 1.268, 9.604], [4.034, 2.825, 9.864], [9.5, 6.76, 11.87], [3.003, 5.303, 5.313], [2.064, 6.485, 7.477], [9.214, 0.137, 11.858], [9.088, 4.099, 12.289], [1.793, 3.497, 9.041], [2.097, 6.309, 12.199], [3.913, 1.186, 6.586], [8.206, 7.747, 11.642], [7.077, 4.257, 9.772], [2.006, 5.707, 14.7], [0.224, 4.847, 10.404], [9.46, 9.825, 6.367], [5.779, 4.848, 10.513], [7.665, 1.368, 8.199], [1.809, 9.397, 6.109], [8.034, 7.925, 10.018], [6.841, 5.403, 7.091], [6.835, 9.361, 8.118], [8.552, 9.222, 12.274], [0.556, 3.322, 10.006], [6.793, 7.977, 8.973], [0.389, 10.054, 5.583], [3.007, 0.001, 5.876], [4.541, 8.934, 13.907], [3.948, 2.685, 5.867], [3.256, 4.138, 9.18], [1.074, 7.456, 8.312], [0.328, 6.162, 5.546], [9.141, 1.09, 8.873], [9.542, 6.713, 6.424], [4.911, 9.436, 12.393], [3.537, 4.511, 7.64], [3.439, 9.832, 14.764], [3.882, 7.419, 13.764], [8.266, 5.294, 10.1], [3.166, 1.264, 8.031], [1.465, 8.93, 7.672], [0.756, 2.626, 11.454], [3.269, 8.207, 10.866], [2.218, 7.992, 5.347], [0.301, 0.202, 12.242], [7.972, 2.91, 12.11], [8.254, 5.712, 6.311], [2.129, 0.807, 10.333], [6.946, 0.243, 7.248], [1.501, 1.216, 11.764], [10.581, 8.846, 22.122], [3.577, 2.349, 20.554], [8.826, 4.753, 22.549], [8.83, 0.939, 21.034], [10.575, 2.351, 20.551], [5.328, 0.939, 21.037], [1.747, 5.001, 16.512], [8.707, 1.111, 18.908], [3.578, 7.597, 20.537], [1.829, 9.991, 22.554], [6.935, 9.298, 17.327], [8.832, 9.995, 22.555], [10.579, 5.07, 20.734], [7.08, 8.848, 22.126], [7.078, 10.324, 20.745], [1.831, 6.184, 21.017], [10.38, 3.884, 16.563], [1.764, 6.461, 18.959], [5.326, 9.994, 22.56], [3.732, 1.196, 16.764], [10.584, 7.597, 20.534], [3.58, 3.602, 22.135], [7.078, 3.606, 22.13], [8.827, 2.309, 22.506], [3.576, 2.237, 18.437], [10.577, 3.603, 22.133], [10.58, 10.324, 20.739], [1.995, 3.604, 18.074], [5.358, 10.291, 16.396], [8.832, 5.06, 17.292], [5.33, 2.307, 22.51], [5.211, 1.318, 14.698], [7.196, 7.669, 18.412], [1.829, 0.938, 21.033], [10.696, 2.522, 18.422], [1.718, 8.543, 17.435], [1.829, 7.548, 22.493], [10.662, 7.622, 18.382], [1.829, 4.747, 22.551], [1.266, 9.286, 15.59], [3.525, 5.971, 16.989], [4.361, 9.0, 17.529], [7.079, 5.07, 20.729], [8.832, 7.555, 22.488], [7.074, 2.35, 20.55], [3.581, 5.067, 20.737], [3.51, 7.478, 18.339], [8.83, 6.188, 21.015], [1.329, 8.127, 14.029], [5.33, 4.751, 22.551], [8.857, 6.38, 18.887], [3.579, 8.846, 22.125], [1.763, 1.234, 18.94], [8.686, 10.365, 17.267], [1.825, 2.304, 22.507], [5.388, 6.636, 18.822], [9.049, 8.864, 18.57], [7.233, 6.36, 16.9], [7.081, 7.6, 20.536], [1.341, 0.674, 15.06], [5.166, 4.316, 15.128], [10.091, 1.409, 16.846], [2.057, 3.158, 15.336], [8.489, 1.44, 12.602], [5.333, 7.554, 22.488], [7.05, 1.222, 16.672], [7.006, 2.467, 18.377], [3.579, 10.322, 20.741], [10.563, 6.279, 16.881], [5.392, 1.177, 18.918], [5.33, 6.186, 21.016], [3.218, 1.522, 14.749], [6.392, 2.833, 15.058], [9.873, 9.337, 16.016], [5.608, 5.395, 12.557], [5.185, 3.592, 18.137], [10.574, 2.372, 14.992], [2.658, 1.469, 12.822], [5.804, 9.016, 14.883], [8.876, 3.66, 18.706], [7.334, 3.788, 16.662], [5.464, 5.172, 16.896]]}, "run_times": ["melt and quench of 2 cells with the learned potential PET-MAD, 64 runs (154 atoms): 2,175 to 4,203 s each on 4 vCPUs (AMD EPYC, Intel Xeon).", "r²SCAN relaxation, 128 runs (154 atoms): 75 to 1,168 s each on 16 vCPUs (AMD EPYC, Intel Xeon).", "HSE06 single point, 4 runs (154 atoms): 345 to 671 s each on 16 vCPUs (AMD EPYC, Intel Xeon)."]}